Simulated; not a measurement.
{"formula": "C4H3O2N2I", "space_group": "P2_1", "property": "effective masses", "method": {"name": "r²SCAN+rVV10 without spin–orbit coupling or phonons, as the bare bands' conductivity masses, averaged over each edge's carriers at 300 K", "program": "The DFT code and BoltzTraP2 26.3.1"}, "notes": ["A carrier's mass is the harmonic mean over directions.", "The distance to the next band is the least at one k-point, among the states within 0.1 eV of the edge.", "Spin–orbit coupling on its heavy atoms can change the masses markedly.", "Values are capped at 50 mₑ. A heavier mass is only rough, and the interpolation's noise can make it far too light.", "Coordinates of k are in the reciprocal axes of the conventional cell.", "The remaining notes are on the crystal's structure and ground state.", "In a crystal of molecules, the gap in r²SCAN+rVV10 was typically 35 to 45% narrower than by G₀W₀ in our tests."], "values": {"electron_mass_mₑ": 7.8, "electron_masses_by_direction_mₑ": {"along a": 3.5, "along b": 12, "normal to the ab plane": "over 50"}, "electron_density_of_states_mass_mₑ": 10, "effective_density_of_conduction_states_at_300_K_per_cm3": 8e+20, "conduction_bottom_at": "near k = (0.01, 0.25, 0.43)", "distance_to_the_next_conduction_band_eV": 0.0, "hole_mass_mₑ": 7.8, "hole_masses_by_direction_mₑ": {"along b": 2.9, "at 2° from a": 33, "at 2° from the normal to the ab plane": "over 50"}, "hole_density_of_states_mass_mₑ": 11, "effective_density_of_valence_states_at_300_K_per_cm3": 9.6e+20, "valence_top_at": "near k = (0.46, 0.42, 0.02)", "distance_to_the_next_valence_band_eV": 0.0}, "structure": {"cell": {"a": 4.794, "b": 4.445, "c": 13.972, "beta": 93.55}, "sites": [["C", "2a", 0.0347, 0, 0.2435], ["C", "2a", 0.2062, 0.9364, 0.0874], ["C", "2a", 0.2269, 0.2148, 0.2681], ["C", "2a", 0.4143, 0.3162, 0.1981], ["H", "2a", 0.1178, 0.4178, 0.7088], ["H", "2a", 0.1239, 0.2038, 0.8575], ["H", "2a", 0.5242, 0.2279, 0.0609], ["O", "2a", 0.2087, 0.8007, 0.0108], ["O", "2a", 0.4117, 0.0195, 0.7905], ["N", "2a", 0.0219, 0.8693, 0.1554], ["N", "2a", 0.3872, 0.1647, 0.1117], ["I", "2a", 0.2652, 0.4027, 0.4041]], "relaxed_in": "r²SCAN+rVV10", "starting_structure": "a measured one from the Crystallography Open Database"}, "ground_state": {"method": "r²SCAN+rVV10", "program": "dft", "energy_above_hull_meV_per_atom": 164, "magnetic_order": "none"}, "notes_on_the_results": {"notes": ["Electrons, whose edge lies at a point near k = (0.01, 0.25, 0.43): 3.49 mₑ along a, 11.6 along b and 100 normal to the ab plane, with a harmonic mean of 7.84. Their density-of-states mass, with all bands and valleys, is 10.0 mₑ. At the edge's own wavevector, the next band lies 0.05 eV higher. Among the states within 0.1 eV of the edge, that vertical distance falls to zero.", "Holes, whose edge lies at a point near k = (0.46, 0.42, 0.02): 2.94 mₑ along b, 32.7 at 2° from a and 72 at 2° from the normal to the ab plane, with a harmonic mean of 7.79. Their density-of-states mass, with all bands and valleys, is 11.3 mₑ. At the edge's own wavevector, the next band lies 0.07 eV lower. Among the states within 0.1 eV of the edge, that vertical distance falls to zero."], "on_the_method": {"known_error": "We have no test on crystals of molecules or on bands as narrow as its electrons' and holes', whose masses depend strongly on the functional, and whose real carriers often hop as small polarons."}}, "run_times": {"this_property": ["r²SCAN+rVV10 single point with band energies, 5 runs (24 atoms, 32 k-points): from 9 s (bands at 53 k-points) to 28 s (bands at 320 k-points) on 16 vCPUs (AMD EPYC), summing to 1.7 min.", "r²SCAN+rVV10 single point with band energies (24 atoms, 32 k-points, bands at 2 k-points): 13 s on 4 vCPUs (AMD EPYC).", "BoltzTraP2, band interpolation and Boltzmann transport (24 atoms, 5 bands, 529 irreducible k-points): 4 s on 4 vCPUs (AMD EPYC).", "Together these used 29 vCPU-minutes."]}}